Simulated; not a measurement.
{"step": "BCl* + H* → HCl* + B*", "face": "Rh(100)", "about": "Part of a network of reactions for the thermal atomic layer deposition of Rh on itself. The slab was cut from the crystal at rev-vdW-DF2's lattice (a = 3.811 Å), and is 7.6 Å thick, with its lowest 60% of atoms held. In rev-vdW-DF2 its surface energy is 14% above that of the lowest face that was tried, (111). In rev-vdW-DF2's tests of this slab with Cl, CO and an adatom, a finer k-mesh than the energies' moved an energy of adsorption by up to 0.01 eV (0.6%), a wider cell (where the site was the same) by 0.007 eV (0.4%), and more held layers by 0.02 eV (1.1%), where the percentages are of those energies' mean size.", "method": "Plane-wave PAW DFT in our DFT code. rev-vdW-DF2 made the structures and vibrations, from starts that learned potentials proposed, and r²SCAN+rVV10, optB88-vdW and RPBE are single points on those structures. optB88-vdW is close kin to rev-vdW-DF2, so their agreement shows little, and RPBE has no dispersion, so it binds large fragments too weakly. A star marks what is adsorbed. Each fragment is alone in its cell on a clean face, where a film that grows is crowded and rough. Energies are electronic, with no zero-point energy unless they say so. The slab is Rh80, with its lowest 48 atoms held, in a cell of 1.16 nm² by 22.5 Å, with a dipole correction. Its k-mesh is 2×2 shifted for structures and 3×3 for energies, which are extrapolated from a Gaussian smearing of 0.2 eV. Each energy had a search for lower electronic states. rev-vdW-DF2's also tested for a magnet, and the other methods have spin only where it found one. Reactants and products are each at their lowest found, and apart, from runs that aren't among those timed here.", "search": "The learned potential PET-MAD began 36 scans and 80 guesses with the bonds half made, and refined the lowest.", "known_errors": ["Against 9 binding energies of H, O and small molecules on Ru, Rh and Ir, derived from measurements, the mean absolute error was 0.33 eV (29% of the mean size) in rev-vdW-DF2, 0.49 (43%) in r²SCAN+rVV10, 0.33 (29%) in optB88-vdW and 0.29 (25%) in RPBE. In rev-vdW-DF2, all of them were too strong. RPBE's error is mostly that of NH₃ and two alkanes, which it binds too weakly or not at all. In rev-vdW-DF2, 7 differences between them of over 0.2 eV (0.61 on average) were 25% off, and 100% had the right sign. So rev-vdW-DF2 missed our pass mark (0.2 eV and 25%, with differences under 50% off and 85% right in sign). Trends between faces are barely tested. No measured case had a halogen, a precursor or a large ligand, or was on Mo or a compound.", "A random 162 steps were searched again on PET-MAD alone, about three times as hard and from another seed. In rev-vdW-DF2 its top was over 0.1 eV lower (about 14% of a typical barrier) in 24, and that much higher in 11. Only 10 of the lower ones were converged saddles that lead to the products, and those were at most 0.5 eV lower.", "As a test of the program alone, VASP made r²SCAN+rVV10 single points on the same structures for 1099 steps of smaller fragments without spin. Its barriers differed from our DFT code's by a mean 0.004 eV (0.6% of their mean size), and by at most 0.03."], "outcome": "Its barrier is unknown, which doesn't show that the step is slow. The search with the potential found no path from these reactants to these products.", "notes": ["HCl* has no energy, as it relaxed to Cl* + H*."], "run_times": ["a search for a fragment's poses with the learned potential PET-MAD (82 atoms): 178 s on 16 vCPUs (AMD EPYC).", "a search for a step's saddles with the learned potential PET-MAD (83 atoms): 2,792 s on 16 vCPUs (Intel Xeon)."]}